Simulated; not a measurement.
{"formula": "Tl2ErBr5", "space_group": "C2/c", "property": "band gap", "method": {"name": "HSE06, without phonons or spin–orbit coupling, but for the values that name the coupling", "program": "our DFT code", "known_error": "In our tests on ten halides of Tl or Pb, HSE06 without spin–orbit coupling missed the measured gap by 0.3 eV on average, either way."}, "notes": ["HSE06's band edges were sought on its k-mesh, at points where the ground state's bands lie at or near their edges, and where its own levels pointed to a narrower gap. So a place that symmetry doesn't fix is usually taken from those bands, and is only rough.", "Real 4f levels can lie within the gap, and absorb light below it.", "In our tests on five halides of Tl or Pb, HSE06's gap with the coupling was 0.4 to 1.0 eV narrower than the measured one.", "Coordinates of k are in the reciprocal axes of the conventional cell.", "The remaining notes are on the crystal's structure and ground state.", "Er is calculated as trivalent, with its 4f electrons held in the core, so their moment and levels are left out. Its PAW file is pslibrary's, regenerated with an added f projector that was set by agreement with VASP.", "The ground state's values with spin–orbit coupling are our DFT code's without it, plus the changes that VASP finds in r²SCAN, since our DFT code can't add it with our PAW files that hold 4f electrons in the core."], "caution": "The crystal's structure or ground state is in some doubt; see the notes after the results.", "structure": {"cell": {"a": 17.321, "b": 7.09, "c": 10.155, "beta": 121.98}, "sites": [["Tl", "8f", 0.1765, 0.5333, 0.5002], ["Er", "4a", 0, 0, 0], ["Br", "4e", 0, 0.8284, 0.25], ["Br", "8f", 0.0673, 0.3275, 0.1585], ["Br", "8f", 0.176, 0.1219, 0.6188]], "relaxed_in": "r²SCAN+rVV10", "starting_structure": "a calculated one from the Alexandria database"}, "values": {"band_gap_eV": 4.09, "gap_type": "indirect", "valence_top_at": "near k = (0.68, 0, −0.26)", "conduction_bottom_at": "zone-boundary point k = (0.5, 0.5, 0)", "least_direct_gap_eV": 4.13, "least_direct_gap_at": "zone-boundary point k = (0.5, 0.5, 0)", "band_gap_with_spin_orbit_eV": 3.89, "least_direct_gap_with_spin_orbit_eV": 3.92}, "ground_state": {"method": "r²SCAN+rVV10", "program": "our DFT code", "energy_above_hull_meV_per_atom": 9, "band_gap_eV": 3.55, "band_gap_with_spin_orbit_eV": 3.35, "magnetic_order_without_4f_moments": "none"}, "notes_on_the_results": {"notes": ["The gap with spin–orbit coupling is HSE06's, less the 0.20 eV that the coupling takes from the gap in VASP's r²SCAN on this structure. That is only an estimate, and may be too wide, since VASP's band edges weren't searched for. The least direct gap with it is estimated in the same way. The coupling can't be added in our DFT code, since our PAW files with 4f electrons in the core are only scalar-relativistic.", "The remaining notes are on the crystal's structure and ground state.", "The crystal's relaxation moved far from the starting structure.", "The ground state's band edges weren't searched for again with spin–orbit coupling, so its gap with that may be too wide."]}, "run_times": {"this_property": ["Our DFT code, HSE06 single point with band energies (16 atoms, 12 k-points, bands at 6 k-points): 3.5 min on 16 vCPUs (Intel Xeon)."]}}